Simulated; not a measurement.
{"reaction": "Ir(C5Me5)(C2H4)2 + NH3 → Ir(NH2)(C2H4)2 + C5Me5H", "what": "Exchange of C5Me5 in bis(ethylene)(pentamethylcyclopentadienyl)iridium with NH3, in the gas", "ligands": {"C5Me5": "pentamethylcyclopentadienyl", "C2H4": "ethylene", "NH2": "amido"}, "about": "Each species is calculated as one uncharged molecule in vacuum, in its lowest form found, whatever its form in a real solid, liquid or vapour. Molecules are chosen to fill series, and some have never been made.", "series": ["Exchange of X in Ir(C2H4)2X with NH3, in the gas"], "method": {"program": "The DFT code, in Gaussian basis sets, with all electrons and scalar relativity (X2C).", "structures": "Shapes, conformers and spins were searched with the learned potential OrbMol-v2. The lowest few of each spin were then relaxed in PBE0-D3(BJ), which also gave the harmonic vibrations. That used x2c-TZVPPall on C and H, and the energies' basis on other atoms.", "energies": "Single points on those structures, each with a search for lower electronic states, in x2c-TZVPPall (quadruple zeta from K on) with added diffuse functions, and with no counterpoise correction. Open shells are unrestricted, and so is a singlet where that lowers it. Each species has the spin that is lowest in ωB97M-V, which is the main method. ωB97M(2) is a double hybrid. Its second-order term can fail badly for a partly filled d shell, above all in the first row.", "CCSD(T)": "On restricted Hartree–Fock orbitals, in x2c-TZVPPall, plus MP2's change on going to x2c-QZVPPall with added diffuse functions. Hf to Hg instead have cc-pwCVTZ-PP and cc-pwCVQZ-PP, with core potentials. The valence is correlated, with any shells just under it, and the rest is frozen. It isn't extrapolated to a complete basis.", "thermal_terms": "An ideal gas at 1 bar, of rigid rotors with PBE0-D3(BJ)'s unscaled harmonic vibrations. The entropy of modes under about 100 cm⁻¹ is damped by Grimme's formula. Only one conformer counts, so entropies and free energies of floppy molecules are rough. All the methods share these terms, and the spin–orbit shift.", "charges_and_bond_orders": "Intrinsic charges and spin populations come from the DFT code's own form of intrinsic atomic orbitals, and bond orders are Wiberg–Mayer indices in similar orbitals.", "spin_orbit_coupling": "Its shift is that of self-consistent two-component PBE0, in a triple-zeta basis with spin–orbit core potentials on heavy atoms. A light degenerate radical has its first-order lowering instead, and a free F, Cl or Br atom has its hydride's shift plus that lowering (an atom's from the DFT code's built-in PBE atom)."}, "check_against_measurements": "This reaction counts as unchecked, as the check had too few cases like it. On 30 measured exchange enthalpies (nearly all the mean, per ligand, of replacing all of a centre's halides, methyls or hydrides with HF or water), ωB97M-V is off by a mean of 5 kJ/mol (11%), and passes the marks that were set beforehand.", "check_of_the_search": "Of 139 random reactions that were searched again, with 2.5 times the effort and other random starts, 0 of 263 species and 2 of 32 saddles came out over 4 kJ/mol lower. The largest fall in a barrier was 41 kJ/mol (13%). The reaction enthalpies moved by a mean of 0.1 kJ/mol (0.04%). That leaves out 1 whose repeat hadn't ended.", "products_less_reactants": {"enthalpy_at_298_K_kJ_per_mol": {"ωB97M-V": 246.8, "PBE0-D3(BJ)": 235.2, "r²SCAN-D4": 216.9, "ωB97M(2)": 269.3, "CCSD(T)": 243.1}, "agreement": "The 5 values agree on its sign. They span 52 kJ/mol, or 21% of ωB97M-V's.", "its_parts_kJ_per_mol": {"ωB97M-V electronic energy": 251.2, "spin–orbit shift": -1.5, "PBE0-D3(BJ) zero-point energy": 0.9, "heating to 298 K": -3.8}, "PBE0-D3(BJ)_entropy_at_298_K_J_per_mol_K": 52, "ωB97M-V_Gibbs_energy_at_1_bar_kJ_per_mol": {"298 K": 231, "500 K": 220, "700 K": 210}, "D3(BJ)_dispersion's_part_of_PBE0's_value_kJ_per_mol": 28.7}, "barrier": {"path": "One step, in the reactant's spin, in which one molecule of the co-reactant binds to the centre, and passes a hydrogen to the leaving ligand's donor atom. No other mechanism was searched, and one may be faster. Any complex of the two reactants isn't calculated here. Where a Lewis acid meets a base such as NH3 or H2O, the barrier from their complex can be higher by 100 kJ/mol or more.", "search": "It's the lowest found in 32 tries with the learned potential OrbMol-v2, refined in ωB97M-V. It was followed downhill to both sides in ωB97M-V too.", "check_against_measurements": "This kind of step is unchecked, as the check had no such case. A check on 9 measured activation energies (of β-hydride elimination from alkyls of B, Al and Ga, and of the decay of SiH4, Si2H6 and GeH4) missed its marks, as only 5 gave a saddle in PBE0. With ωB97M-V added for such saddles, 9 of the same cases give one, and ωB97M-V is off by a mean of 10 kJ/mol (6.3%), and most on Si2H6, whose saddle lies under its products. Its changes between like molecules are 83% off, and too few are clear for a verdict.", "notes": ["PBE0-D3(BJ) gave no saddle here that could be followed down to both sides, so for this barrier the structures and vibrations of the saddle and the reactants are ωB97M-V's.", "In enthalpy the saddle lies below the separate products, so parting those takes more than this barrier."], "from_the_separate_reactants_to_the_saddle_without_tunnelling": {"enthalpy_at_298_K_kJ_per_mol": {"ωB97M-V": 209.7, "PBE0-D3(BJ)": 189.5, "r²SCAN-D4": 165.3, "ωB97M(2)": 210.2, "CCSD(T)": 200.1}, "agreement": "The 5 values agree on its sign. They span 45 kJ/mol, or 21% of ωB97M-V's.", "its_parts_kJ_per_mol": {"ωB97M-V electronic energy": 216.5, "spin–orbit shift": -0.8, "ωB97M-V zero-point energy": 0.3, "heating to 298 K": -6.3}, "ωB97M-V_entropy_at_298_K_J_per_mol_K": -165, "ωB97M-V_Gibbs_energy_at_1_bar_kJ_per_mol": {"298 K": 259, "500 K": 293, "700 K": 327}, "D3(BJ)_dispersion's_part_of_PBE0's_value_kJ_per_mol": -13.4}, "saddle_in_ωB97M-V_with_PBE0's_charges_and_orders": {"imaginary_wavenumber_cm⁻¹": 896, "breaking": [{"bond": "N–H", "length_Å": 1.443, "order": 0.34}, {"bond": "Ir–C", "length_Å": 3.223, "order": 0.03}], "forming": [{"bond": "C–H", "length_Å": 1.253, "order": 0.51}, {"bond": "Ir–N", "length_Å": 2.061, "order": 0.54}], "moving_hydrogen's_intrinsic_charge_e": 0.25, "centre's_intrinsic_charge_e": 0.74, "atoms_Å": "Ir 0.000 0.000 0.000; C -2.173 -3.635 -1.864; C -1.777 -2.213 -1.527; C -2.001 -1.673 -0.189; C -2.178 -2.536 1.020; C -2.289 -0.303 -0.281; C -3.262 0.376 0.649; C -2.230 0.047 -1.710; C -2.475 1.431 -2.233; C -2.013 -1.089 -2.434; C -1.837 -1.209 -3.913; H -1.833 -3.904 -2.864; H -3.255 -3.785 -1.830; H -1.720 -4.346 -1.171; H -2.119 -1.963 1.943; H -1.417 -3.316 1.065; H -3.149 -3.040 0.993; H -3.298 -0.110 1.622; H -3.078 1.435 0.809; H -4.260 0.286 0.213; H -3.320 1.896 -1.720; H -2.712 1.417 -3.296; H -1.612 2.083 -2.095; H -2.502 -1.968 -4.330; H -2.034 -0.270 -4.426; H -0.815 -1.511 -4.155; C 1.824 0.879 -0.558; C 1.988 0.218 0.681; H 1.800 1.959 -0.595; H 2.203 0.429 -1.469; H 2.511 -0.729 0.729; H 2.074 0.807 1.584; C -0.521 1.084 1.756; C -0.531 1.970 0.668; H -1.447 0.717 2.175; H 0.290 1.115 2.470; H 0.291 2.666 0.556; H -1.457 2.325 0.239; N 0.713 -1.644 -1.018; H -0.527 -2.145 -1.559; H 0.888 -2.397 -0.359; H 1.591 -1.498 -1.507"}}, "rates": {"method": "Transition-state theory for this one path, with no tunnelling or recrossing, for a free precursor molecule in 100 Pa of the co-reactant. It's capped where the step or its reverse would outrun the collisions of hard spheres 5 Å across. Where the two bind by over about 90 kJ/mol, most of the precursor can be held as their complex, and reacts more slowly than this. It's the forward rate alone, in the high-pressure limit, so a small molecule at a reactor's pressure can be far slower, and a surface far faster. The rates aren't checked against measurements, and an error of 10 kJ/mol changes one 8-fold at 300 °C. The methods share their entropies, whose error can be tenfold too, and isn't in the spread.", "200 °C": {"log10_of_the_rate_per_s": {"ωB97M-V": -21.9, "PBE0-D3(BJ)": -19.6, "r²SCAN-D4": -17.0, "ωB97M(2)": -21.9, "CCSD(T)": -20.8}, "spread_across_methods_in_powers_of_ten": 4.9, "in_ωB97M-V": {"set_by": "the saddle", "ΔH_kJ_per_mol": 210, "log10_of_the_prefactor_of_exp(−ΔH/RT)_per_s": 1.3}}, "300 °C": {"log10_of_the_rate_per_s": {"ωB97M-V": -17.8, "PBE0-D3(BJ)": -15.9, "r²SCAN-D4": -13.7, "ωB97M(2)": -17.8, "CCSD(T)": -16.9}, "spread_across_methods_in_powers_of_ten": 4.1, "in_ωB97M-V": {"set_by": "the saddle", "ΔH_kJ_per_mol": 210, "log10_of_the_prefactor_of_exp(−ΔH/RT)_per_s": 1.4}}, "400 °C": {"log10_of_the_rate_per_s": {"ωB97M-V": -14.8, "PBE0-D3(BJ)": -13.3, "r²SCAN-D4": -11.4, "ωB97M(2)": -14.9, "CCSD(T)": -14.1}, "spread_across_methods_in_powers_of_ten": 3.5, "in_ωB97M-V": {"set_by": "the saddle", "ΔH_kJ_per_mol": 211, "log10_of_the_prefactor_of_exp(−ΔH/RT)_per_s": 1.5}}}, "species": [{"species": "Ir(C5Me5)(C2H4)2", "name": "bis(ethylene)(pentamethylcyclopentadienyl)iridium", "formula": "C14H23Ir", "spin": "singlet", "spins_tried": ["singlet", "triplet"], "starts_relaxed": {"by the learned potential": 38, "by DFT, until clearly higher": 3}, "in_PBE0-D3(BJ)": {"bonds_to_the_centre": [{"ligand": "C5Me5", "count": 1, "binds": "by 5 of its 5 possible donor atoms", "distances_Å": {"Ir–C": [2.175, 2.223, 2.227, 2.247, 2.25]}, "sum_of_those_bonds'_orders": 1.24, "ligand's_intrinsic_charge_e": -0.26}, {"ligand": "C2H4", "count": 1, "binds": "by 2 of its 2 possible donor atoms", "distances_Å": {"Ir–C": [2.095, 2.096]}, "sum_of_those_bonds'_orders": 1.18, "ligand's_intrinsic_charge_e": -0.31}, {"ligand": "C2H4", "count": 1, "binds": "by 2 of its 2 possible donor atoms", "distances_Å": {"Ir–C": [2.106, 2.106]}, "sum_of_those_bonds'_orders": 1.14, "ligand's_intrinsic_charge_e": -0.31}], "angles_degrees": {"C2H4–Ir–C2H4": [94], "C2H4–Ir–C5Me5": [133]}, "centre's_charge_e": {"intrinsic": 0.87, "Bader": 0.6}, "dipole_moment_D": 2.8, "highest_filled_level_eV": -5.43, "orbital_gap_eV": 5.14, "zero_point_energy_kJ_per_mol": 872.1, "entropy_at_298_K_J_per_mol_K": 571, "strongest_harmonic_infrared_bands_[cm⁻¹,km/mol]": [[1187, 36], [3041, 158], [3111, 142], [3142, 63], [3201, 76]], "atoms_Å": "Ir 0.000 0.000 0.000; C -0.200 -3.139 -0.961; C -0.873 -1.818 -0.814; C -1.690 -1.412 0.301; C -1.984 -2.226 1.513; C -2.243 -0.138 -0.018; C -3.188 0.643 0.825; C -1.798 0.233 -1.332; C -2.209 1.459 -2.068; C -0.966 -0.807 -1.837; C -0.383 -0.890 -3.203; H 0.683 -3.069 -1.596; H -0.874 -3.872 -1.413; H 0.117 -3.535 0.004; H -2.215 -1.593 2.369; H -1.134 -2.850 1.787; H -2.840 -2.887 1.344; H -3.041 0.435 1.884; H -3.064 1.716 0.678; H -4.225 0.396 0.576; H -3.137 1.287 -2.621; H -1.447 1.768 -2.784; H -2.383 2.294 -1.389; H -1.063 -1.404 -3.890; H -0.184 0.101 -3.610; H 0.559 -1.439 -3.200; C 2.027 -0.474 -0.249; C 1.589 -0.867 1.055; H 2.700 0.371 -0.348; H 2.186 -1.235 -1.008; H 1.423 -1.921 1.264; H 1.938 -0.314 1.921; C 0.159 1.635 1.318; C 0.586 2.023 0.012; H -0.809 1.966 1.684; H 0.898 1.527 2.105; H 1.640 2.202 -0.168; H -0.063 2.643 -0.599"}}, {"species": "NH3", "name": "ammonia", "formula": "H3N", "smiles": "N", "spin": "singlet"}, {"species": "Ir(NH2)(C2H4)2", "name": "amidobis(ethylene)iridium", "formula": "C4H10IrN", "spin": "singlet", "spins_tried": ["singlet", "triplet"], "starts_relaxed": {"by the learned potential": 38, "by DFT, until clearly higher": 4}, "in_PBE0-D3(BJ)": {"bonds_to_the_centre": [{"ligand": "NH2", "count": 1, "distances_Å": {"Ir–N": 1.912}, "bond_order": 0.84, "relaxed_force_constant_N_per_m": 368, "ligand's_intrinsic_charge_e": -0.34}, {"ligand": "C2H4", "count": 1, "binds": "by 2 of its 2 possible donor atoms", "distances_Å": {"Ir–C": [2.078, 2.13]}, "sum_of_those_bonds'_orders": 1.13, "ligand's_intrinsic_charge_e": -0.33}, {"ligand": "C2H4", "count": 1, "binds": "by 2 of its 2 possible donor atoms", "distances_Å": {"Ir–C": [2.045, 2.08]}, "sum_of_those_bonds'_orders": 1.45, "ligand's_intrinsic_charge_e": -0.08}], "angles_degrees": {"C2H4–Ir–C2H4": [101], "C2H4–Ir–N": [99, 159]}, "centre's_charge_e": {"intrinsic": 0.75, "Bader": 0.67}, "dipole_moment_D": 0.98, "highest_filled_level_eV": -6.07, "orbital_gap_eV": 4.45, "zero_point_energy_kJ_per_mol": 354.1, "entropy_at_298_K_J_per_mol_K": 378, "strongest_harmonic_infrared_bands_[cm⁻¹,km/mol]": [[501, 20], [648, 71], [668, 89], [1234, 52], [3102, 26]], "atoms_Å": "Ir 0.000 0.000 0.000; N 1.134 0.053 1.538; H 1.475 -0.757 2.043; H 1.202 0.866 2.138; C 0.136 0.231 -2.061; C -1.236 0.141 -1.729; H 0.559 1.211 -2.288; H 0.652 -0.594 -2.542; H -1.778 -0.772 -1.956; H -1.851 1.035 -1.736; C -1.770 -0.718 0.824; C -0.873 -1.783 0.493; H -1.843 -0.411 1.864; H -2.676 -0.561 0.255; H -1.075 -2.412 -0.369; H -0.337 -2.294 1.289"}}, {"species": "C5Me5H", "name": "pentamethylcyclopentadiene", "formula": "C10H16", "smiles": "CC1=C(C)C(C)C(C)=C1C", "spin": "singlet"}], "run_times": ["search over shapes, conformers and spins, with the learned potential OrbMol-v2, 4 runs (4 to 38 atoms): 11 to 330 s each on 4 vCPUs (AMD EPYC).", "PBE0-D3(BJ) relaxations and vibrations, in the DFT code (38 atoms): 621 s on 16 vCPUs (AMD EPYC).", "single points in four functionals, with PBE0's charges and bond orders, in the DFT code, 3 runs (38 to 42 atoms): 295 to 420 s each on 16 vCPUs (AMD EPYC).", "PBE0-D3(BJ) relaxations and vibrations, in the DFT code (4 atoms): 7 s on 4 vCPUs (AMD EPYC).", "single points in four functionals, with PBE0's charges and bond orders, in the DFT code, 2 runs (4 atoms): 7 to 15 s each on 4 vCPUs (AMD EPYC).", "PBE0-D3(BJ) relaxations and vibrations, in the DFT code, 2 runs (16 to 26 atoms): 76 to 595 s each on 8 vCPUs (AMD EPYC).", "single points in four functionals, with PBE0's charges and bond orders, in the DFT code, 2 runs (16 to 26 atoms): 93 to 319 s each on 8 vCPUs (AMD EPYC).", "PBE0 single points without and with spin–orbit coupling, in the DFT code, 3 runs (38 to 42 atoms): 30 to 46 s each on 16 vCPUs (AMD EPYC).", "CCSD(T) in a triple-zeta basis, and MP2 in a quadruple-zeta one, in the DFT code, 3 runs (38 to 42 atoms): 141 to 268 s each on one H200.", "PBE0 single points without and with spin–orbit coupling, in the DFT code, 3 runs (4 to 16 atoms): 3 to 17 s each on 4 vCPUs (AMD EPYC).", "CCSD(T) in a triple-zeta basis, and MP2 in a quadruple-zeta one, in the DFT code, 2 runs (4 atoms): 3 to 4 s each on 4 vCPUs (AMD EPYC).", "CCSD(T) in a triple-zeta basis, and MP2 in a quadruple-zeta one, in the DFT code (16 atoms): 243 s on 16 vCPUs (AMD EPYC).", "PBE0 single points without and with spin–orbit coupling, in the DFT code (26 atoms): 14 s on 8 vCPUs (AMD EPYC).", "CCSD(T) in a triple-zeta basis, and MP2 in a quadruple-zeta one, in the DFT code (26 atoms): 394 s on 32 vCPUs (AMD EPYC).", "search for the saddle point, with the learned potential OrbMol-v2 (42 atoms): 1,582 s on 4 vCPUs (AMD EPYC).", "PBE0-D3(BJ) saddle search and vibrations, in the DFT code (42 atoms): 769 s on 16 vCPUs (AMD EPYC).", "ωB97M-V saddle search, relaxations and vibrations, in the DFT code (42 atoms): 216 s on one H200."]}